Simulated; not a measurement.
{"series": "Responses to fields and strains: Hf0.75Zr0.25O2 with 1 X on cation sites, in a cell of 32 formula units, stress-free", "what_changes": "the element X", "about": "These values are gathered from the members' own records, and the series may have further members that aren't given here. A pair of members is compared in the methods that have both. The methods disagree on it if two put it in opposite orders, each by more than any stated margin, and it's otherwise too close to tell if one is within that margin. Signs are counted likewise. A percentage is null where the mean size is within the margin. Agreement between methods doesn't show that they're right.", "quantities": [{"quantity": "the polar phase's mean static permittivity", "methods_and_checks": ["DFT, for one domain at 0 K, from structures that the learned potential PET-MAD proposed. Each functional has its own relaxations. Against measurements, the static permittivity of stress-free cells in r²SCAN+rVV10 had errors of −31 to +145% (8 values) in HfO2 and its alloys and −11 to +27% (6 values) in ZrO2 and its alloys."], "members": [{"member": "Si", "r²SCAN+rVV10": 23.4, "r²SCAN": 23.8, "PBEsol": 24.3, "LDA": 22.7, "HSE06": 22.7}, {"member": "Ge", "r²SCAN+rVV10": 22.3, "r²SCAN": 23.1, "PBEsol": 23.6, "LDA": 22.2, "HSE06": 22.4}, {"member": "Ti", "r²SCAN+rVV10": 23.0, "r²SCAN": 24.0, "PBEsol": 24.5, "LDA": 22.8, "HSE06": 23.1}], "agreement": {"margin": 0.2, "all methods": {"on_each_member's_sign": {"agree": 3, "disagree": 0}, "on_each_pair's_order": {"agree": 2, "disagree": 1}}, "r²SCAN against r²SCAN+rVV10": {"on_each_member's_sign": {"agree": 3, "disagree": 0}, "on_each_pair's_order": {"agree": 2, "disagree": 0, "too_close_to_tell": 1}, "mean_difference": 0.733, "mean_absolute_difference_as_percent_of_the_mean_size": 3.2, "mean_absolute_difference_in_changes_between_members_as_percent_of_their_mean_size": 54.5}, "PBEsol against r²SCAN+rVV10": {"on_each_member's_sign": {"agree": 3, "disagree": 0}, "on_each_pair's_order": {"agree": 2, "disagree": 0, "too_close_to_tell": 1}, "mean_difference": 1.23, "mean_absolute_difference_as_percent_of_the_mean_size": 5.4, "mean_absolute_difference_in_changes_between_members_as_percent_of_their_mean_size": 54.5}, "LDA against r²SCAN+rVV10": {"on_each_member's_sign": {"agree": 3, "disagree": 0}, "on_each_pair's_order": {"agree": 2, "disagree": 0, "too_close_to_tell": 1}, "mean_difference": -0.333, "mean_absolute_difference_as_percent_of_the_mean_size": 1.5, "mean_absolute_difference_in_changes_between_members_as_percent_of_their_mean_size": 54.5}, "HSE06 against r²SCAN+rVV10": {"on_each_member's_sign": {"agree": 3, "disagree": 0}, "on_each_pair's_order": {"agree": 2, "disagree": 1}, "mean_difference": -0.167, "mean_absolute_difference_as_percent_of_the_mean_size": 1.3, "mean_absolute_difference_in_changes_between_members_as_percent_of_their_mean_size": 72.7}}}, {"quantity": "the polar phase's e33, in C/m²", "methods_and_checks": ["DFT, for one domain at 0 K, from structures that the learned potential PET-MAD proposed. Each functional has its own relaxations. Signs are for an axis along the polarisation, as counted from the fluorite structure. This quantity wasn't checked against measurements in HfO2 or ZrO2."], "members": [{"member": "Si", "r²SCAN+rVV10": -1.58, "r²SCAN": -1.54, "PBEsol": -1.53, "LDA": -1.65, "HSE06": -1.56}, {"member": "Ge", "r²SCAN+rVV10": -1.56, "r²SCAN": -1.47, "PBEsol": -1.48, "LDA": -1.61, "HSE06": -1.48}, {"member": "Ti", "r²SCAN+rVV10": -1.56, "r²SCAN": -1.52, "PBEsol": -1.47, "LDA": -1.57, "HSE06": -1.57}], "agreement": {"margin": 0.015, "all methods": {"on_each_member's_sign": {"agree": 3, "disagree": 0}, "on_each_pair's_order": {"agree": 1, "disagree": 1, "too_close_to_tell": 1}}, "r²SCAN against r²SCAN+rVV10": {"on_each_member's_sign": {"agree": 3, "disagree": 0}, "on_each_pair's_order": {"agree": 2, "disagree": 0, "too_close_to_tell": 1}, "mean_difference": 0.0567, "mean_absolute_difference_as_percent_of_the_mean_size": 3.6, "mean_absolute_difference_in_changes_between_members_as_percent_of_their_mean_size": null}, "PBEsol against r²SCAN+rVV10": {"on_each_member's_sign": {"agree": 3, "disagree": 0}, "on_each_pair's_order": {"agree": 2, "disagree": 0, "too_close_to_tell": 1}, "mean_difference": 0.0733, "mean_absolute_difference_as_percent_of_the_mean_size": 4.7, "mean_absolute_difference_in_changes_between_members_as_percent_of_their_mean_size": null}, "LDA against r²SCAN+rVV10": {"on_each_member's_sign": {"agree": 3, "disagree": 0}, "on_each_pair's_order": {"agree": 2, "disagree": 0, "too_close_to_tell": 1}, "mean_difference": -0.0433, "mean_absolute_difference_as_percent_of_the_mean_size": 2.8, "mean_absolute_difference_in_changes_between_members_as_percent_of_their_mean_size": null}, "HSE06 against r²SCAN+rVV10": {"on_each_member's_sign": {"agree": 3, "disagree": 0}, "on_each_pair's_order": {"agree": 1, "disagree": 0, "too_close_to_tell": 2}, "mean_difference": 0.03, "mean_absolute_difference_as_percent_of_the_mean_size": 2.3, "mean_absolute_difference_in_changes_between_members_as_percent_of_their_mean_size": null}}}, {"quantity": "the polar phase's d33 with its plane clamped, in pm/V", "methods_and_checks": ["DFT, for one domain at 0 K, from structures that the learned potential PET-MAD proposed. Each functional has its own relaxations. Signs are for an axis along the polarisation, as counted from the fluorite structure. This quantity wasn't checked against measurements in HfO2 or ZrO2."], "members": [{"member": "Si", "r²SCAN+rVV10": -4.03, "r²SCAN": -3.97, "PBEsol": -4.05, "LDA": -4.18, "HSE06": -3.98}, {"member": "Ge", "r²SCAN+rVV10": -3.93, "r²SCAN": -3.69, "PBEsol": -3.89, "LDA": -4.07, "HSE06": -3.66}, {"member": "Ti", "r²SCAN+rVV10": -3.95, "r²SCAN": -3.87, "PBEsol": -3.9, "LDA": -4.0, "HSE06": -4.0}], "agreement": {"margin": 0.05, "all methods": {"on_each_member's_sign": {"agree": 3, "disagree": 0}, "on_each_pair's_order": {"agree": 1, "disagree": 1, "too_close_to_tell": 1}}, "r²SCAN against r²SCAN+rVV10": {"on_each_member's_sign": {"agree": 3, "disagree": 0}, "on_each_pair's_order": {"agree": 2, "disagree": 0, "too_close_to_tell": 1}, "mean_difference": 0.127, "mean_absolute_difference_as_percent_of_the_mean_size": 3.2, "mean_absolute_difference_in_changes_between_members_as_percent_of_their_mean_size": 180.0}, "PBEsol against r²SCAN+rVV10": {"on_each_member's_sign": {"agree": 3, "disagree": 0}, "on_each_pair's_order": {"agree": 2, "disagree": 0, "too_close_to_tell": 1}, "mean_difference": 0.0233, "mean_absolute_difference_as_percent_of_the_mean_size": 0.9, "mean_absolute_difference_in_changes_between_members_as_percent_of_their_mean_size": 70.0}, "LDA against r²SCAN+rVV10": {"on_each_member's_sign": {"agree": 3, "disagree": 0}, "on_each_pair's_order": {"agree": 2, "disagree": 0, "too_close_to_tell": 1}, "mean_difference": -0.113, "mean_absolute_difference_as_percent_of_the_mean_size": 2.9, "mean_absolute_difference_in_changes_between_members_as_percent_of_their_mean_size": 100.0}, "HSE06 against r²SCAN+rVV10": {"on_each_member's_sign": {"agree": 3, "disagree": 0}, "on_each_pair's_order": {"agree": 1, "disagree": 0, "too_close_to_tell": 2}, "mean_difference": 0.09, "mean_absolute_difference_as_percent_of_the_mean_size": 3.1, "mean_absolute_difference_in_changes_between_members_as_percent_of_their_mean_size": 320.0}}}, {"quantity": "the tetragonal phase's mean static permittivity", "methods_and_checks": ["DFT, for one domain at 0 K, from structures that the learned potential PET-MAD proposed. Each functional has its own relaxations. Against measurements, the static permittivity of stress-free cells in r²SCAN+rVV10 had errors of −31 to +145% (8 values) in HfO2 and its alloys and −11 to +27% (6 values) in ZrO2 and its alloys."], "members": [{"member": "Si", "note": "In r²SCAN+rVV10, r²SCAN and HSE06 the tetragonal cell has distorted with the cell's own period, and only 35 to 58% of the Hf and Zr that could have eight bonds keep them. That can halve its permittivity. The other methods are in a less distorted form. The tetragonal phase's atoms moved further after its cell was relaxed, which leaves a stress of 1.5 GPa in r²SCAN+rVV10.", "r²SCAN+rVV10": 39.1, "r²SCAN": 30.0, "PBEsol": 64.4, "LDA": 41.9, "HSE06": 28.3}, {"member": "Ge", "r²SCAN+rVV10": 60.4, "r²SCAN": 93.9, "PBEsol": 60.9, "LDA": 42.0, "HSE06": 65.2}, {"member": "Ti", "r²SCAN+rVV10": 68.2, "r²SCAN": 98.7, "PBEsol": 72.3, "LDA": 50.6, "HSE06": 72.2}], "agreement": {"margin": 0.5, "all methods": {"on_each_member's_sign": {"agree": 3, "disagree": 0}, "on_each_pair's_order": {"agree": 2, "disagree": 1}}, "r²SCAN against r²SCAN+rVV10": {"on_each_member's_sign": {"agree": 3, "disagree": 0}, "on_each_pair's_order": {"agree": 3, "disagree": 0}, "mean_difference": 18.3, "mean_absolute_difference_as_percent_of_the_mean_size": 43.6, "mean_absolute_difference_in_changes_between_members_as_percent_of_their_mean_size": 146.4}, "PBEsol against r²SCAN+rVV10": {"on_each_member's_sign": {"agree": 3, "disagree": 0}, "on_each_pair's_order": {"agree": 2, "disagree": 1}, "mean_difference": 9.97, "mean_absolute_difference_as_percent_of_the_mean_size": 17.8, "mean_absolute_difference_in_changes_between_members_as_percent_of_their_mean_size": 85.2}, "LDA against r²SCAN+rVV10": {"on_each_member's_sign": {"agree": 3, "disagree": 0}, "on_each_pair's_order": {"agree": 2, "disagree": 0, "too_close_to_tell": 1}, "mean_difference": -11.1, "mean_absolute_difference_as_percent_of_the_mean_size": 23.1, "mean_absolute_difference_in_changes_between_members_as_percent_of_their_mean_size": 72.9}, "HSE06 against r²SCAN+rVV10": {"on_each_member's_sign": {"agree": 3, "disagree": 0}, "on_each_pair's_order": {"agree": 3, "disagree": 0}, "mean_difference": -0.667, "mean_absolute_difference_as_percent_of_the_mean_size": 11.7, "mean_absolute_difference_in_changes_between_members_as_percent_of_their_mean_size": 53.6}}}, {"quantity": "the monoclinic phase's mean static permittivity", "methods_and_checks": ["DFT, for one domain at 0 K, from structures that the learned potential PET-MAD proposed. Each functional has its own relaxations. Against measurements, the static permittivity of stress-free cells in r²SCAN+rVV10 had errors of −31 to +145% (8 values) in HfO2 and its alloys and −11 to +27% (6 values) in ZrO2 and its alloys."], "members": [{"member": "Si", "r²SCAN+rVV10": 17.7, "r²SCAN": 18.0, "PBEsol": 18.9, "LDA": 18.2, "HSE06": 17.3}, {"member": "Ge", "r²SCAN+rVV10": 18.0, "r²SCAN": 18.4, "PBEsol": 18.9, "LDA": 18.0, "HSE06": 17.8}, {"member": "Ti", "r²SCAN+rVV10": 18.5, "r²SCAN": 18.9, "PBEsol": 19.4, "LDA": 18.5, "HSE06": 18.3}], "agreement": {"margin": 0.2, "all methods": {"on_each_member's_sign": {"agree": 3, "disagree": 0}, "on_each_pair's_order": {"agree": 2, "disagree": 0, "too_close_to_tell": 1}}, "r²SCAN against r²SCAN+rVV10": {"on_each_member's_sign": {"agree": 3, "disagree": 0}, "on_each_pair's_order": {"agree": 3, "disagree": 0}, "mean_difference": 0.367, "mean_absolute_difference_as_percent_of_the_mean_size": 2.0, "mean_absolute_difference_in_changes_between_members_as_percent_of_their_mean_size": 12.5}, "PBEsol against r²SCAN+rVV10": {"on_each_member's_sign": {"agree": 3, "disagree": 0}, "on_each_pair's_order": {"agree": 2, "disagree": 0, "too_close_to_tell": 1}, "mean_difference": 1.0, "mean_absolute_difference_as_percent_of_the_mean_size": 5.5, "mean_absolute_difference_in_changes_between_members_as_percent_of_their_mean_size": 37.5}, "LDA against r²SCAN+rVV10": {"on_each_member's_sign": {"agree": 3, "disagree": 0}, "on_each_pair's_order": {"agree": 2, "disagree": 0, "too_close_to_tell": 1}, "mean_difference": 0.167, "mean_absolute_difference_as_percent_of_the_mean_size": 0.9, "mean_absolute_difference_in_changes_between_members_as_percent_of_their_mean_size": 62.5}, "HSE06 against r²SCAN+rVV10": {"on_each_member's_sign": {"agree": 3, "disagree": 0}, "on_each_pair's_order": {"agree": 3, "disagree": 0}, "mean_difference": -0.267, "mean_absolute_difference_as_percent_of_the_mean_size": 1.5, "mean_absolute_difference_in_changes_between_members_as_percent_of_their_mean_size": 25.0}}}]}